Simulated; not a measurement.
{"formula": "Ca4TiN4", "space_group": "P-1", "property": "doping limits", "method": {"name": "r²SCAN supercells of the charged native defects, at one k-point, corrected for their size, and set against HSE06's band edges", "program": "VASP 6.6.1, with our DFT code for the band edges and the permittivity, and pydefect 0.10.1 for the correction", "known_error": "Where two crystals' limits differed by 0.75 eV or more, the one with the lower value had reached the higher measured carrier density in 26 of 26 p-type pairs, mostly against three oxides, and 36 of 47 n-type ones, and in wide gaps the limits can be too hopeful by 0.7 eV or more."}, "notes": ["The limits are from vacancies of Ca, Ti and N; interstitial Ca, Ti and N; the antisites N on Ca, N on Ti, Ca on N, Ti on N, Ti on Ca and Ca on Ti. Of the sites of Ca and N, only three each were calculated. Net charges are in brackets, with any spin. With its electrons paired, each is taken at its usual charges, or, if it has none, at growing charges of both signs, up to one that is too great for it, and beyond 4 only as far as its ions' full charges lead. Unpaired electrons are tried where one of those states has a level for them. A listed state needn't be the defect's stable one anywhere in the gap, and at a high charge may include carriers that the host traps beside it. The supercell has 54 atoms, and its images lie 9.8 Å apart. There, at one mean-value k-point, away from Γ, VASP relaxed 187 defect structures with PBEsol, and then, with r²SCAN, each defect's best at each charge that it held. A relaxation stops, often at its first step in the second functional, once it is predicted to gain under 4 meV more in the first or 8 meV in the second, and that gain is counted. One that runs out of steps may have up to 50 meV left. The size correction (after Kumagai and Oba) uses a static permittivity of 14.0 to 18.1 by axis.", "A limit is the Fermi level at which the first of these native defects costs nothing, and says nothing of whether a dopant dissolves or is shallow.", "Aligned by the mean electrostatic potential, HSE06's valence-band top lies 0.46 eV below r²SCAN's, and its conduction-band bottom 0.10 eV above r²SCAN's, whose gap is 1.93 eV with the supercell's settings. HSE06 can make a gap this wide too narrow, and both limits too hopeful. In our tests the limits were up to 0.7 eV too hopeful in main-group oxides and nitrides, and the gaps fell shortest in salts, while those of titanates and a tantalate were about right. The chemical potentials are bounded by the crystal's competing phases, calculated in our DFT code with r²SCAN at 0 K, and by N₂ at 1000 K and 1 bar, with free energies from CODATA and the NIST-JANAF tables. Any lower form of its own formula is ignored.", "The remaining notes are on the crystal's structure and ground state.", "The gap in r²SCAN is typically 20 to 30% too narrow, by our tests."], "values": {"host_band_gap_eV": 2.48, "p_type_limit_above_valence_band_eV": null, "n_type_limit_below_conduction_band_eV": -0.8, "growth_for_these_limits": "the best for each doping"}, "structure": {"cell": {"a": 5.972, "b": 6.009, "c": 8.957, "alpha": 71.69, "beta": 79.55, "gamma": 67.97}, "sites": [["Ca", "2i", 0.2287, 0.4204, 0.3231], ["Ca", "2i", 0.2358, 0.9543, 0.1063], ["Ca", "2i", 0.2611, 0.7703, 0.5189], ["Ca", "2i", 0.2706, 0.5191, 0.9274], ["Ti", "2i", 0.284, 0.1523, 0.7435], ["N", "2i", 0.0294, 0.2916, 0.8898], ["N", "2i", 0.1186, 0.1674, 0.5718], ["N", "2i", 0.482, 0.3649, 0.696], ["N", "2i", 0.487, 0.824, 0.8639]], "relaxed_in": "r²SCAN", "starting_structure": "a measured one from the Crystallography Open Database"}, "ground_state": {"method": "r²SCAN", "program": "our DFT code", "energy_above_hull_meV_per_atom": 0, "magnetic_order": "none"}, "notes_on_the_results": {"notes": ["p-type limit: not settled, since the whole cell rearranged around one form of Ti on N (7+), which might pin first. The structures that did settle put it at 0.39 eV or more, counted from the valence-band top into the gap. With the Fermi level at that value, the N vacancy (3+) costs nothing. This is with chemical potentials, counted from the elements at 0 K, of −0.90 eV for Ca, −4.47 eV for Ti and −1.03 eV for N, in equilibrium with N₂ gas at 1000 K and 1 bar and solid Ca₃N₂ from the Materials Project.", "In that growth, with the Fermi level at the valence-band top, the formation energies, in the order in which the donors would pin it, are −1.16 eV for the N vacancy (3+), −0.69 eV for Ti on Ca (2+), −0.65 eV for the N vacancy (2+, spin 1/2), 0.26 eV for interstitial Ca (2+), 0.56 eV for Ca on N (4+, spin 1/2), 1.22 eV for Ca on N (5+), 0.27 eV for the N vacancy (+), 0.58 eV for interstitial N (2+, spin 1/2), 1.79 eV for Ti on N (6+, spin 1/2), 2.27 eV for Ti on N (7+), 1.07 eV for Ca on N (3+), 2.10 eV for Ti on N (5+), 1.28 eV for interstitial N (3+), 2.83 eV for Ti on N (4+, spin 1/2), 0.73 eV for interstitial N (+, spin 1), 3.19 eV for interstitial Ti (4+), 2.46 eV for interstitial Ti (3+, spin 1/2), 2.48 eV for Ca on N (2+, spin 1/2), 1.41 eV for Ti on Ca (+, spin 1/2), 2.82 eV for N on Ti (2+, spin 1/2), 4.31 eV for Ti on N (3+), 4.33 eV for N on Ca (3+), 4.78 eV for N on Ti (3+, spin 1), 4.15 eV for N on Ca (2+, spin 1/2), 5.93 eV for Ti on N (2+, spin 3/2), 3.49 eV for N on Ti (+), 4.30 eV for Ca on N (+, spin 1), 4.75 eV for N on Ca (+) and 8.33 eV for Ti on N (+). Where a defect costs more at a greater charge, by these energies it never takes that charge with the Fermi level in the gap. For a lower form of interstitial Ti (4+), a lower form of Ca on N (5+) and a lower form of Ti on N (3+) there is only a rough estimate from PBEsol, by which each would pin the Fermi level later. Around the N vacancy (3+), one N atom nearby moves 1.8 Å towards the site, and then has 2 Ti at 2.09 to 2.13 Å and 3 Ca at 2.37 to 2.55 Å.", "n-type limit: −0.80 eV, counted from the conduction-band bottom into the gap, and so inside the band. Only with the Fermi level there would the N vacancy (−, spin 1) and the Ca vacancy (2−) cost nothing. This is in the growth that favours n-type doping most, with chemical potentials, counted from the elements at 0 K, of −0.03 eV for Ca, −1.54 eV for Ti and −2.64 eV for N, in equilibrium with solid Ca₂N from the Materials Project.", "In that growth, with the Fermi level at the conduction-band bottom, the formation energies, in the order in which the acceptors would pin it, are 0.80 eV for the N vacancy (−, spin 1), 1.60 eV for the Ca vacancy (2−), 2.56 eV for interstitial N (3−), 2.03 eV for Ca on Ti (2−), 5.21 eV for N on Ca (5−), 5.08 eV for N on Ca (4−, spin 1/2), 2.78 eV for interstitial N (2−, spin 1/2), 4.20 eV for N on Ca (3−), 6.01 eV for the Ti vacancy (4−), 11.38 eV for N on Ti (6−, spin 1/2), 4.06 eV for Ca on N (2−, spin 3/2), 10.15 eV for N on Ti (5−), 6.32 eV for the Ti vacancy (3−, spin 1/2), 8.88 eV for N on Ti (4−, spin 1/2), 4.58 eV for N on Ca (2−, spin 1/2), 2.32 eV for interstitial N (−), 7.24 eV for Ti on N (3−, spin 1), 8.78 eV for N on Ti (3−, spin 1), 7.02 eV for Ti on N (2−, spin 1/2), 3.54 eV for Ca on Ti (−, spin 1/2), 3.81 eV for Ca on N (−, spin 1), 8.64 eV for N on Ti (2−, spin 1/2), 6.33 eV for N on Ca (−, spin 1), 6.41 eV for Ti on N (−, spin 1) and 9.11 eV for N on Ti (−). Where a defect costs more at a greater charge, by these energies it never takes that charge with the Fermi level in the gap. Around the N vacancy (−, spin 1), its nearest Ti (at first 1.94 Å away) moves about 0.1 Å outwards.", "Interstitial Ca (3+) and N on Ti (4+) are left out, since each doesn't hold that charge here, and takes electrons from the valence band or from distant atoms. The N vacancy (3−), the N vacancy (2−), N on Ti (7−), Ca on N (3−) and Ti on N (4−) are left out, since each doesn't hold that charge here, and gives electrons to the conduction band or to distant atoms. Whether a defect holds a charge was tested only in PBEsol or r²SCAN, so a state that is left out might be held with the Fermi level between r²SCAN's band edge and HSE06's. The n-type limit lies beyond r²SCAN's own band edge, so such a state could pin the Fermi level sooner. Far inside a band, a charge state that wasn't calculated can form first. So may one that the defect doesn't hold at the band's edge. Such a limit can therefore be too hopeful, by up to about 1 eV."]}, "run_times": {"this_property": ["Our DFT code, r²SCAN single point (18 atoms, 32 k-points): 10 s on 4 vCPUs (AMD EPYC).", "Our DFT code, HSE06 single point (18 atoms, 32 k-points): 2.0 min on 16 vCPUs (AMD EPYC).", "Our DFT code, r²SCAN single point with band energies (18 atoms, 75 k-points, bands at 4 k-points): 7 s on 16 vCPUs (AMD EPYC).", "Our DFT code, r²SCAN DFPT Γ-point phonons, permittivity and Born charges with their ground state (18 atoms, 60 k-points, further k-points of its own for the field's response): 84 s on 16 vCPUs (AMD EPYC).", "pydefect, finite-size charge corrections, 252 runs: 1 to 4 s each on 4 vCPUs, summing to 9.0 min.", "Its runs, timed or not, include those on the perfect crystal, and any on an element, but not those behind its hull of competing phases."]}}